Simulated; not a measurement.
{"formula": "Ba7Zr(BO3)6", "space_group": "R-3", "property": "point defect", "of": {"defect": "Ho on Ba's site", "site": ["Ba", "3a", 0, 0, 0]}, "method": {"name": "r²SCAN supercell at one k-point, searched from several starting structures in PBEsol, relaxed in VASP, given its energies by single points in our DFT code, corrected for its size, and set against HSE06's band edges, with the 4f electrons of Ho held in the core, as many as Ho³⁺ has", "program": "VASP 6.6.1 for the supercells' structures, with our DFT code for their energies, our DFT code for the band edges and the permittivity, and pydefect 0.10.1 for the correction", "known_error": "This sort of defect wasn't checked systematically, but donors' levels deeper than 0.1 eV were 0.4 eV from measured ones on average, and anion vacancies' 0.6 eV; any level at which the 4f shell of Ho gains or loses an electron is missing, and so is any charge that needs one; formation energies were 0.5 eV off for Schottky and Frenkel pairs, nearly all in halides, and a like calculation of neutral oxygen vacancies was 0.8 eV off. All those tests but the oxygen vacancies' had VASP's energies for the supercells, and not our DFT code's. The cells weren't relaxed again in our DFT code, which would usually change the energies only slightly. A capture's relaxation and emission peak are more sensitive to that."}, "notes": ["Charges from +1 to −1 were calculated, in a supercell of 64 atoms whose images lie 10.0 Å apart. There, at one mean-value k-point, away from Γ, VASP relaxed twelve defect structures with PBEsol, and then, with r²SCAN, the best at each charge that the defect held. A relaxation stops, often at its first step in the second functional, once it is predicted to gain under 4 meV more in the first or 8 meV in the second, and that gain is counted. One that runs out of steps may have up to 50 meV left. The size correction (after Kumagai and Oba) uses a static permittivity of 12.1 to 12.5 by axis. Of two sites it is on the one that is lowest at a charge of +1, by 0.74 eV in PBEsol. Its other charges were started only there, and on another site its levels may differ.", "The remaining notes are on the crystal's structure and ground state.", "The gap in r²SCAN is typically 20 to 30% too narrow, by our tests."], "caution": "Some of these results are doubtful; see the notes after them.", "structure": {"cell": {"a": 13.146, "c": 9.697}, "sites": [["Ba", "3a", 0, 0, 0], ["Ba", "18f", 0.0396, 0.4667, 0.309], ["Zr", "3b", 0, 0, 0.5], ["B", "18f", 0.0583, 0.1952, 0.248], ["O", "18f", -0.0032, 0.7459, 0.7961], ["O", "18f", 0.0382, 0.1495, 0.3839], ["O", "18f", 0.0443, 0.8656, 0.1677]], "relaxed_in": "r²SCAN", "starting_structure": "a guess, made by putting other elements into another crystal's structure, and relaxing or resizing it with learned potentials"}, "values": {"host_band_gap_eV": 5.74, "stable_charges": [1, 0], "further_charges_may_be_stable": true, "transition_levels": [{"charges": "+1/0", "above_valence_band_eV": 4.45, "below_conduction_band_eV": 1.29, "kind": "electron localised at the defect"}], "formation_energy_with_fermi_level_at_valence_band_top_eV": {"+1": -3.43, "0": 1.02}, "formation_energy_with_fermi_level_in_mid_gap_eV": -0.56, "growth_for_these_energies": {"favours_the_defect": "most", "chemical_potentials_from_elements_at_0_K_eV": {"Ho": -3.79, "Ba": -2.18}, "in_equilibrium_with": ["solid BaZr(BO₃)₂ from the Materials Project", "solid ZrB₂ from the Materials Project", "solid BaZrO₃ from the Materials Project", "solid Ba₃Ho(BO₃)₃ from the Materials Project"]}, "unpaired_electrons_outside_4f_shells": {"+1": 0, "0": 1}, "capture_of_a_carrier": {"charge_before": 0, "captures": "hole", "zero_phonon_line_eV": 4.45, "relaxation_energy_eV": 1.25, "mean_phonon_energy_meV": 80, "huang_rhys_factor": 15.7, "classical_barrier_to_nonradiative_capture_eV": 2.06, "emission_peak_if_radiative_eV": 3.21, "emission_width_at_300_K_eV": 0.78}}, "ground_state": {"method": "r²SCAN", "program": "our DFT code", "energy_above_hull_meV_per_atom": 0, "magnetic_order": "none"}, "notes_on_the_results": {"notes": ["Aligned by the mean electrostatic potential, HSE06's valence-band top lies 0.82 eV below r²SCAN's, and its conduction-band bottom 0.39 eV above r²SCAN's, whose gap is 4.53 eV with the supercell's settings. Unless it is said below, a deep level stays put while those edges move, so its depth changes by that edge's shift.", "The formation energies and levels are from single points in our DFT code with r²SCAN, at the same k-point, on the structures that VASP relaxed: the perfect cell's and the defect's at charges of +1 and −1, and also as the trapped electron distorts it. The elements' energies are our DFT code's too, as the chemical potentials are. The structures, the spins, the orbitals that decide which states count and the relaxation that follows a capture are VASP's. So are r²SCAN's own gap and band edges above, and the energy by which the perfect crystal traps a carrier, which therefore compares only roughly with the energies here. Our DFT code holds the 4f electrons of Ho in the core too, with an f projector that was set by agreement with VASP.", "At the level (+1/0) the electron is localised on a single Zr (one with 6 O neighbours). Its energy is taken from the orbital that it fills, in the distorted cell with that orbital empty, since r²SCAN would spread it out, and moves with the conduction-band bottom from r²SCAN to HSE06. It isn't known whether the defect can turn negative, since no starting structure put a second electron into the first one's distortion.", "At a charge of +1, it has 6 O at 2.28 Å, where Ba had 6 O at 2.67 Å. At a charge of 0 the defect has the localised electron. 83% of its orbital is on one Zr. The Zr's 6 bonds to O, of 2.10 Å, lengthen by between 0.03 and 0.15 Å.", "At a charge of 0 the defect can capture a hole from the valence-band top, which frees 4.45 eV. The atoms then move, by 2.7 amu^½ Å in mass-weighted distance, and give 1.25 eV to phonons, so the emission peaks at 3.21 eV. Of that relaxation, 0.38 eV is the correction for the cell's size, mostly for the ions' polarisation beyond it. The motion and its forces are only those within the cell. By the forces that set off that motion, the phonons' mean energy is 80 meV, and so the Huang–Rhys factor is 16. That makes the band 0.74 eV wide at half its height in the cold, and 0.78 eV at 300 K. The two states' parabolas cross 2.1 eV up, which is the classical barrier to capture without light. Any error in HSE06's gap passes into these energies. Stiff modes rule the phonons' mean energy, so the Huang–Rhys factor is a lower bound. This isn't the light of a transition within Ho's own d or f shells, which wasn't calculated. The hole is taken from its band's edge, though by this method it first traps itself in this crystal, by 0.95 eV, which would lower the zero-phonon line by as much. In our tests in GaN, this method's emission peaks were 0.15 to 0.9 eV too low.", "The 4f electrons of Ho are held in the core, so any band edge, level or trapping that they would bring is left out. At a charge of −1 the extra electrons spread widely from each of the search's usual starting structures that settled in PBEsol, whose conduction band lies too low. So four distorted starting structures were relaxed again at a k-point where that band lies 0.09 eV higher. None gave a settled structure with those electrons localised in the gap. A DX centre isn't ruled out.", "By this method an electron also traps itself in the perfect crystal, by 1.09 eV, so no more than the rest of its depth binds it to the defect.", "O₂ is taken as no richer than at 1000 K and 1 bar, and all else is at 0 K. With the Fermi level less than 3.43 eV above the valence-band top its energy is below zero, so it would form until it had pushed the Fermi level back.", "Only the nearest neighbours are listed, so longer bonds may be left out. HSE06 often makes so wide a gap too narrow, by a few tenths of an eV or, in the widest, by over 2 eV, so levels may lie further from one edge or both than is given, and one just inside the true gap may be missed. The edges' error also passes into the formation energies of charged states, and of those with a shallow or localised carrier."]}, "run_times": {"this_property": ["Our DFT code, r²SCAN single point (32 atoms, 3×3×3 k-mesh): 19 s on 4 vCPUs (Intel Xeon).", "Our DFT code, HSE06 single point with band energies (32 atoms, 3×3×3 k-mesh, bands at 1 k-point): 2.6 min on 16 vCPUs (AMD EPYC).", "Our DFT code, r²SCAN single point with band energies (32 atoms, 54 k-points, bands at 4 k-points): 10 s on 16 vCPUs (AMD EPYC).", "Our DFT code, r²SCAN DFPT Γ-point phonons, permittivity and Born charges with their ground state (32 atoms, 3×3×3 k-mesh, further k-points of its own for the field's response): 58 s on 16 vCPUs (AMD EPYC).", "pydefect, finite-size charge corrections, 16 runs: 2 to 4 s each on 4 vCPUs (AMD EPYC), summing to 39 s.", "Our DFT code, r²SCAN single point, 3 runs (64 atoms, 1 k-point, charged cell): 19 to 20 s each on 16 vCPUs (Intel Xeon), summing to 58 s.", "Our DFT code, r²SCAN single point (64 atoms, 1 k-point): 28 s on 4 vCPUs (Intel Xeon).", "Our DFT code, r²SCAN single point with band energies (32 atoms, 54 k-points, bands at 12 k-points): 86 s on 4 vCPUs (Intel Xeon).", "Its runs, timed or not, include those on the perfect crystal, and any on an element, but not those behind its hull of competing phases."]}}